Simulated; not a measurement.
{"formula": "Cr2Ni9As", "space_group": "P-1", "property": "Bader charges", "method": {"name": "r²SCAN, with Bader's analysis of the density", "program": "our DFT code", "known_error": "In our tests on over 100 crystals, our DFT code's and VASP's mean charges of an element differed by 0.01 e in the median, and by about 0.3 e at most, in perchlorates, where our DFT code's match a calculation with all the electrons."}, "notes": ["Sites are numbered by element in the order of the structure's list, and are given only where an element's atoms differ by 0.05 e or more.", "A Bader charge is not an oxidation state: in a salt it's usually smaller, and in an alloy it also counts how the atoms share the space.", "Our own script averages the atoms' charges, and gives any maximum of the density on a bond between two like atoms of a non-metal or metalloid to those atoms.", "Electrons between the atoms, as in an electride, count as an atom's unless the density has a maximum there.", "The remaining notes are on the crystal's structure and ground state.", "r²SCAN puts the magnetic metals Cr, Fe and Co too low in energy beside many of their compounds, so one that has been made can seem unstable, most of all where that element is among its competing phases.", "r²SCAN can give a metal moments that are too large, or that the real one lacks, and can choose the wrong order."], "values": {"mean_charges_e": {"Cr": 0.78, "Ni": -0.14, "As": -0.34}, "charges_of_unlike_sites_e": {"Ni1": -0.27, "Ni2": -0.04, "Ni3": -0.21, "Ni4": -0.1, "Ni5": -0.13}, "mean_basin_volumes_Å3": {"Cr": 9.8, "Ni": 11.0, "As": 14.4}}, "structure": {"cell": {"a": 4.342, "b": 5.559, "c": 6.149, "alpha": 111.03, "beta": 91.09, "gamma": 104.47}, "sites": [["Cr", "2i", 0.4132, 0.7496, 0.9276], ["Ni", "1a", 0, 0, 0], ["Ni", "2i", 0.0878, 0.7507, 0.585], ["Ni", "2i", 0.1685, 0.5022, 0.1689], ["Ni", "2i", 0.2406, 0.2419, 0.7497], ["Ni", "2i", 0.3329, 1.0045, 0.3371], ["As", "1h", 0.5, 0.5, 0.5]], "relaxed_in": "r²SCAN", "starting_structure": "a calculated one from the Alexandria database"}, "ground_state": {"method": "r²SCAN", "program": "our DFT code", "energy_above_hull_meV_per_atom": 85, "magnetic_order": "antiferromagnetic"}, "run_times": {"this_property": ["Our DFT code, r²SCAN single point with Bader charges (24 atoms, 384 k-points, spin-polarised): 16 min on 16 vCPUs (Intel Xeon)."]}}